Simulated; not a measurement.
{"formula": "BaPdSc2Se4", "space_group": "Cmcm", "property": "point defect", "of": {"defect": "Se vacancy", "site": ["Se", "4c", 0, 0.4496, 0.25]}, "method": {"name": "r²SCAN supercell at one k-point, searched from several starting structures in PBEsol, corrected for its size, and set against HSE06's band edges", "program": "VASP 6.6.1, with our DFT code for the band edges and the permittivity, and pydefect 0.10.1 for the correction", "known_error": "Seven anion vacancies' levels were 0.6 eV from measured ones on average; formation energies were 0.5 eV off for Schottky and Frenkel pairs, nearly all in halides, and a like calculation of neutral oxygen vacancies was 0.8 eV off."}, "caution": "Some of these results are doubtful; see the notes after them.", "values": {"host_band_gap_eV": 1.06, "stable_charges": [0], "transition_levels": [], "formation_energy_with_fermi_level_at_valence_band_top_eV": {"+1": 0.97, "0": 0.78}, "formation_energy_with_fermi_level_in_mid_gap_eV": 0.78, "growth_for_these_energies": {"favours_the_defect": "most", "chemical_potentials_from_elements_at_0_K_eV": {"Se": -0.86}, "in_equilibrium_with": ["the phases into which the crystal would decompose, in its place", "elemental Pd", "solid BaSc₂Se₄ (structure by analogy)", "solid BaSe from the Materials Project", "solid ScPd₈ from Alexandria"]}}, "structure": {"cell": {"a": 4.052, "b": 13.58, "c": 13.927}, "sites": [["Ba", "4c", 0, 0.1227, 0.25], ["Pd", "4c", 0, 0.8421, 0.25], ["Sc", "8f", 0, 0.369, 0.0737], ["Se", "4a", 0, 0, 0], ["Se", "4c", 0, 0.4496, 0.25], ["Se", "8f", 0, 0.2639, 0.6009]], "relaxed_in": "r²SCAN", "starting_structure": "a calculated one from the Alexandria database"}, "ground_state": {"method": "r²SCAN", "program": "our DFT code", "energy_above_hull_meV_per_atom": 101, "magnetic_order": "none"}, "notes_on_the_results": {"notes": ["Charges from +2 to −2 were calculated, in a supercell of 80 atoms whose images lie 12.2 Å apart. There, at one mean-value k-point, away from Γ, VASP relaxed twelve defect structures with PBEsol, and then, with r²SCAN, the best at each charge that the defect held. A relaxation stops, often at its first step in the second functional, once it is predicted to gain under 4 meV more in the first or 8 meV in the second, and that gain is counted. One that runs out of steps may have up to 50 meV left. The size correction (after Kumagai and Oba) uses a static permittivity taken as 20 to 70 by axis. In our DFT code's perturbation theory with r²SCAN a polar vibration is too near zero in frequency to fix the permittivity, and that vibration is taken as real and very soft. Of three sites it is on the one that is lowest at a charge of 0, by 0.78 and 1.64 eV in PBEsol. Its other charges were started only there, and on another site its levels may differ.", "Aligned by the mean electrostatic potential, HSE06's valence-band top lies 0.28 eV below r²SCAN's, and its conduction-band bottom 0.22 eV above r²SCAN's, whose gap is 0.57 eV with the supercell's settings. Unless it is said below, a deep level stays put while those edges move, so its depth changes by that edge's shift.", "The defect is neutral at every Fermi level, with no level in the gap. No positive state was found to be stable in the gap (though the crossing (+1/0) lies only 0.19 eV inside the valence band).", "At a charge of 0, its 2 nearest Pd (at first 2.50 Å away) move about 0.8 Å inwards, and its 2 nearest Sc (at first 2.69 Å away) move about 0.05 Å inwards.", "These energies put the crystal 101 meV per atom above its competing phases of other formulas, so it is taken as level with them, which narrows the chemical potentials' range or fixes them.", "No growth is in equilibrium with so unstable a crystal. Its own atoms' chemical potentials are on average 0.10 eV higher than those that are used, and one element's may be many times that, which would shift the formation energies, but not the levels.", "At a charge of +1, where it isn't stable, the last carriers may be the band's own, which only so small a cell holds near the defect.", "The remaining notes are on the crystal's structure and ground state.", "At its size, the gap in r²SCAN is typically 20 to 40% too narrow, by our tests, and can be under half the real one."]}, "run_times": {"this_property": ["Our DFT code, r²SCAN single point (16 atoms, 24 k-points): 17 s on 4 vCPUs (Intel Xeon).", "Our DFT code, HSE06 single point with band energies (16 atoms, 40 k-points, bands at 3 k-points): 3.4 min on 16 vCPUs (Intel Xeon).", "Our DFT code, r²SCAN single point with band energies (16 atoms, 96 k-points, bands at 4 k-points): 29 s on 4 vCPUs (Intel Xeon).", "Our DFT code, r²SCAN DFPT Γ-point phonons, permittivity and Born charges with their ground state (16 atoms, 96 k-points, further k-points of its own for the field's response): 3.0 min on 16 vCPUs (Intel Xeon).", "Our DFT code, r²SCAN DFPT Γ-point phonons with their ground state (16 atoms, 450 k-points): 9.5 min on 16 vCPUs (Intel Xeon).", "pydefect, finite-size charge corrections, 9 runs: 2 to 3 s each on 4 vCPUs, summing to 21 s.", "Its runs, timed or not, include those on the perfect crystal, and any on an element, but not those behind its hull of competing phases."]}}